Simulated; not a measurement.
{"material": "amorphous Si₂Ta₂O₉ on 4H-SiC", "family": "amorphous insulators on GaN and silicon carbide", "design": {"channel": "4H-SiC", "host": "Ta", "guest": "Si", "share": 0.5, "nitrogen": 0}, "what": "one cell of amorphous Si₂Ta₂O₉", "formula": "Ta16O72Si16", "method": "Quenched from the melt with the learned potential PET-MAD, which also gave the vibrations, and relaxed with its cell in r²SCAN (our DFT code). The gap with vibrations is from one snapshot, so its difference from the gap at rest is noisy. A gap is at Γ. It passes over one filled level for every 20 anions, and up to as many empty ones that are spread over fewer than ten atoms. The optical permittivity is from r²SCAN in VASP.", "check_against_measurements": {"summary": "Barriers for holes were compared with 18 photoemission values from three groups, mostly of simple oxides on GaN. A change of insulator within one group's values was 0.63 eV off, against 1.03 eV for predicting no change, but among the metal oxides alone it was hardly better than predicting no change. Barriers for electrons failed the same check (1.6 eV off, no better than no change), and oxynitrides, the interface's own dipole and the other properties are unchecked.", "properties": {"barrier for holes": {"bar": "missed, with an error in a change of 0.63 eV, where 0.5 was allowed and predicting no change gives 1.03", "least_change_taken_as_resolved": "0.65 eV"}}, "failed": {"barrier for electrons": "an error in a change of 1.63 eV, against a bar of 0.50 and 1.60 for predicting no change"}}, "known_limit": "Against 12 measured cases on GaN and SiC, ten of this method's conduction edges were within about 0.8 eV, as often high as low. MgO's was about 3 eV too low, and that of an oxide of Al and Ti 1.5 eV too high. So a change in the barrier for electrons between insulators was no better than predicting none.", "caveats": ["By our own rule, a cell is partly crystallised if its cations' strongest Bragg peak is over half a perfect crystal's. Glassy ones have 0.15 to 0.4 of it, and some lie between.", "The hybrid's gaps of these glasses can miss those of real films by about 2 eV either way. Silica's is 9.9 eV against a measured 8.9 (Afanas'ev and Stesmans, 2000), and MgO's barriers on GaN are 2.3 eV for holes and 0.1 for electrons, against a measured 1.2 and 2.8 (Supardan and colleagues, 2019)."], "quench_ps": 13.8, "partly_crystallised": false, "density_g_cm3": 4.81, "optical_permittivity_zz": 3.076, "gap_ev": {"r2scan": 4.114, "hse06": 5.258, "dielectric_dependent_pbe0": 6.761, "dielectric_dependent_pbe0_with_vibrations": 6.472}, "cations": {"Si": {"anions_around": 4.0, "median_bond_angstrom": 1.621}, "Ta": {"anions_around": 5.375, "median_bond_angstrom": 1.926}}, "largest_force_left_ev_angstrom": 0.062, "structure_from_learned_potential": {"lattice_angstrom": [[11.608, 0.0, 0.0], [0.0, 11.608, 0.0], [0.0, 0.0, 11.608]], "sites_fractional": [["O", 0.0131, 0.2151, 0.76], ["O", 0.3329, 0.1428, 0.2677], ["O", 0.5124, 0.7695, 0.298], ["O", 0.3377, 0.1685, 0.675], ["O", 0.6855, 0.6278, 0.2581], ["O", 0.3275, 0.6883, 0.1014], ["O", 0.6862, 0.3888, 0.1228], ["O", 0.6014, 0.5767, 0.781], ["Ta", 0.3624, 0.0702, 0.5461], ["O", 0.3969, 0.6013, 0.8876], ["Ta", 0.2073, 0.23, 0.3272], ["O", 0.9305, 0.7697, 0.9482], ["O", 0.0665, 0.1565, 0.3631], ["Ta", 0.4926, 0.1245, 0.3003], ["Ta", 0.22, 0.787, 0.5477], ["O", 0.1868, 0.2979, 0.9429], ["Si", 0.8414, 0.8493, 0.8677], ["O", 0.3128, 0.5701, 0.2929], ["O", 0.1981, 0.7947, 0.8882], ["O", 0.2594, 0.9474, 0.5569], ["Si", 0.9901, 0.1156, 0.4734], ["Si", 0.9866, 0.9098, 0.6472], ["Ta", 0.0277, 0.6869, 0.0452], ["O", 0.6888, 0.2507, 0.5346], ["O", 0.2148, 0.3864, 0.3752], ["O", 0.8942, 0.6884, 0.3591], ["Si", 0.2663, 0.8108, 0.1356], ["O", 0.0225, 0.03, 0.5811], ["O", 0.2849, 0.4647, 0.082], ["O", 0.5393, 0.7855, 0.7505], ["Si", 0.2101, 0.5262, 0.3753], ["O", 0.9017, 0.4674, 0.3685], ["O", 0.8875, 0.8565, 0.5562], ["O", 0.4395, 0.9728, 0.3952], ["O", 0.8684, 0.3733, 0.6798], ["O", 0.1527, 0.0255, 0.9012], ["Si", 0.4069, 0.8411, 0.3561], ["O", 0.4932, 0.0111, 0.6406], ["O", 0.421, 0.4174, 0.7833], ["Si", 0.3472, 0.5627, 0.1581], ["O", 0.5077, 0.3962, 0.5541], ["O", 0.7695, 0.9971, 0.1935], ["O", 0.4835, 0.5266, 0.164], ["Ta", 0.8937, 0.4606, 0.5404], ["Ta", 0.8114, 0.737, 0.4932], ["Si", 0.9567, 0.578, 0.3001], ["Si", 0.2483, 0.9245, 0.9111], ["O", 0.2913, 0.9126, 0.0447], ["O", 0.543, 0.9334, 0.9558], ["O", 0.2547, 0.1713, 0.4706], ["Ta", 0.2508, 0.6484, 0.8285], ["O", 0.1974, 0.2775, 0.1648], ["Ta", 0.5548, 0.2879, 0.0502], ["Ta", 0.5146, 0.937, 0.7953], ["O", 0.6287, 0.1515, 0.0187], ["O", 0.9777, 0.1705, 0.0037], ["O", 0.6614, 0.1434, 0.3306], ["O", 0.0921, 0.825, 0.6619], ["O", 0.5385, 0.0142, 0.1881], ["O", 0.5581, 0.4268, 0.9496], ["O", 0.7271, 0.472, 0.53], ["O", 0.8059, 0.1473, 0.6966], ["Ta", 0.6598, 0.9769, 0.0685], ["Si", 0.6344, 0.3722, 0.5021], ["O", 0.8916, 0.0492, 0.4012], ["O", 0.6554, 0.0147, 0.7734], ["O", 0.5156, 0.2665, 0.2059], ["O", 0.9462, 0.5976, 0.1581], ["O", 0.0936, 0.5695, 0.3159], ["Si", 0.1816, 0.4783, 0.6114], ["O", 0.1175, 0.599, 0.9545], ["O", 0.3052, 0.8511, 0.2602], ["O", 0.3665, 0.7691, 0.4656], ["O", 0.9468, 0.2327, 0.5373], ["O", 0.756, 0.7531, 0.8089], ["O", 0.3927, 0.2729, 0.0205], ["O", 0.5519, 0.2261, 0.7112], ["Ta", 0.6532, 0.1155, 0.6375], ["O", 0.6867, 0.7072, 0.5979], ["O", 0.4763, 0.1687, 0.4637], ["Si", 0.6437, 0.7643, 0.2559], ["O", 0.2713, 0.3757, 0.613], ["Ta", 0.4185, 0.313, 0.6631], ["O", 0.9159, 0.9173, 0.7692], ["O", 0.6861, 0.0093, 0.5145], ["O", 0.2966, 0.7125, 0.6949], ["O", 0.3516, 0.954, 0.8239], ["O", 0.6142, 0.3977, 0.3639], ["Ta", 0.6212, 0.4809, 0.2308], ["Si", 0.6491, 0.7006, 0.7342], ["Ta", 0.7452, 0.0134, 0.3567], ["Si", 0.5006, 0.5084, 0.8534], ["O", 0.6579, 0.8161, 0.1302], ["Si", 0.2663, 0.3265, 0.0549], ["O", 0.2241, 0.5726, 0.5096], ["O", 0.1222, 0.7763, 0.4341], ["O", 0.719, 0.829, 0.3628], ["O", 0.1259, 0.7814, 0.1298], ["O", 0.0561, 0.4438, 0.5641], ["Si", 0.9056, 0.2392, 0.6747], ["O", 0.8958, 0.617, 0.5723], ["Ta", 0.0844, 0.1758, 0.9011], ["O", 0.171, 0.5349, 0.739], ["O", 0.779, 0.9336, 0.9581]]}, "structure_after_r2scan": {"lattice_angstrom": [[12.334, 0.162, 0.262], [0.162, 10.99, 0.107], [0.262, 0.107, 11.462]], "sites_fractional": [["O", 0.0255, 0.2197, 0.7578], ["O", 0.3327, 0.1766, 0.2789], ["O", 0.5015, 0.7806, 0.3272], ["O", 0.3523, 0.2085, 0.6755], ["O", 0.649, 0.6071, 0.2807], ["O", 0.3312, 0.6947, 0.0981], ["O", 0.653, 0.4048, 0.0839], ["O", 0.6115, 0.5697, 0.8165], ["Ta", 0.3468, 0.084, 0.5696], ["O", 0.3917, 0.5814, 0.8799], ["Ta", 0.1925, 0.2342, 0.3345], ["O", 0.9387, 0.7767, 0.9512], ["O", 0.0634, 0.1425, 0.3628], ["Ta", 0.4773, 0.1288, 0.3085], ["Ta", 0.1976, 0.8129, 0.5573], ["O", 0.2046, 0.3023, 0.9428], ["Si", 0.8383, 0.84, 0.8779], ["O", 0.3003, 0.5878, 0.2969], ["O", 0.1864, 0.7868, 0.9105], ["O", 0.2401, 0.9678, 0.6112], ["Si", 0.9738, 0.1067, 0.4629], ["Si", 0.9557, 0.8835, 0.6352], ["Ta", 0.0514, 0.6957, 0.0307], ["O", 0.7325, 0.2624, 0.5341], ["O", 0.1876, 0.4034, 0.3637], ["O", 0.8726, 0.6638, 0.335], ["Si", 0.2619, 0.8153, 0.1451], ["O", 0.9894, 0.0123, 0.5717], ["O", 0.2808, 0.4624, 0.097], ["O", 0.5618, 0.7855, 0.7522], ["Si", 0.1937, 0.551, 0.3721], ["O", 0.9548, 0.4433, 0.3558], ["O", 0.8711, 0.8272, 0.5424], ["O", 0.4128, 0.9894, 0.4087], ["O", 0.8838, 0.3854, 0.6794], ["O", 0.1614, 0.0296, 0.8864], ["Si", 0.3899, 0.8478, 0.3707], ["O", 0.4648, 0.9946, 0.6445], ["O", 0.4603, 0.4603, 0.7033], ["Si", 0.3467, 0.5636, 0.1641], ["O", 0.5623, 0.4124, 0.4857], ["O", 0.7399, 0.9977, 0.2073], ["O", 0.4705, 0.5191, 0.1748], ["Ta", 0.9404, 0.4401, 0.5284], ["Ta", 0.8077, 0.687, 0.4904], ["Si", 0.9697, 0.5742, 0.2852], ["Si", 0.2446, 0.92, 0.9194], ["O", 0.2744, 0.929, 0.0551], ["O", 0.5405, 0.9236, 0.9621], ["O", 0.2368, 0.1732, 0.4793], ["Ta", 0.2506, 0.6303, 0.832], ["O", 0.1815, 0.2631, 0.1655], ["Ta", 0.537, 0.2833, 0.0443], ["Ta", 0.5064, 0.9363, 0.7946], ["O", 0.6196, 0.1466, 0.0173], ["O", 0.9996, 0.1801, 0.0083], ["O", 0.6252, 0.1154, 0.3668], ["O", 0.0605, 0.7985, 0.6577], ["O", 0.5205, 0.0266, 0.188], ["O", 0.5207, 0.3819, 0.9094], ["O", 0.775, 0.4929, 0.4937], ["O", 0.8196, 0.1579, 0.7252], ["Ta", 0.6433, 0.965, 0.0701], ["Si", 0.6921, 0.3822, 0.4661], ["O", 0.8708, 0.0678, 0.3912], ["O", 0.6265, 0.0405, 0.7818], ["O", 0.5252, 0.2875, 0.2225], ["O", 0.9769, 0.5924, 0.142], ["O", 0.0878, 0.6158, 0.3221], ["Si", 0.2028, 0.4754, 0.5998], ["O", 0.1213, 0.5801, 0.9413], ["O", 0.3063, 0.8569, 0.2658], ["O", 0.3415, 0.7789, 0.483], ["O", 0.9502, 0.2327, 0.5399], ["O", 0.7603, 0.7335, 0.8354], ["O", 0.3847, 0.2545, 0.0517], ["O", 0.564, 0.2438, 0.6729], ["Ta", 0.6851, 0.1346, 0.6519], ["O", 0.7069, 0.6759, 0.6219], ["O", 0.4487, 0.2028, 0.4726], ["Si", 0.6232, 0.7524, 0.2794], ["O", 0.3118, 0.4069, 0.5537], ["Ta", 0.4518, 0.3323, 0.5939], ["O", 0.8898, 0.9055, 0.7602], ["O", 0.7026, 0.0087, 0.5475], ["O", 0.275, 0.7218, 0.7052], ["O", 0.3547, 0.9272, 0.8412], ["O", 0.7077, 0.3676, 0.3248], ["Ta", 0.6065, 0.4485, 0.2298], ["Si", 0.6639, 0.6894, 0.7566], ["Ta", 0.7358, 0.0004, 0.3699], ["Si", 0.4974, 0.5006, 0.8279], ["O", 0.6388, 0.8075, 0.1492], ["Si", 0.2628, 0.3191, 0.0662], ["O", 0.1972, 0.5969, 0.5094], ["O", 0.1299, 0.8516, 0.4309], ["O", 0.7041, 0.8146, 0.3774], ["O", 0.1334, 0.7768, 0.1401], ["O", 0.086, 0.417, 0.5733], ["Si", 0.9185, 0.2423, 0.6852], ["O", 0.9355, 0.6064, 0.5517], ["Ta", 0.0987, 0.1882, 0.899], ["O", 0.2024, 0.5025, 0.7373], ["O", 0.7681, 0.9283, 0.9655]]}, "run_times": ["r²SCAN and HSE06 on the channel's crystal in our DFT code (8 atoms): 8 s on 16 vCPUs (Intel Xeon).", "melt, quench and vibrations of the glass with PET-MAD, 6 runs (104 atoms): 1,718 to 2,191 s each on 4 vCPUs (AMD EPYC).", "r²SCAN relaxation of the glass in our DFT code, 6 runs (104 atoms): 182 to 539 s each on 16 vCPUs (AMD EPYC, Intel Xeon).", "levels of the glass in our DFT code, once with HSE06 and twice with dielectric-dependent PBE0, 6 runs (104 atoms): 229 to 577 s each on 16 vCPUs (AMD EPYC, Intel Xeon).", "melt and quench of the insulator on the channel with PET-MAD, 10 runs (284 atoms): 776 to 1,643 s each on 16 vCPUs (AMD EPYC).", "r²SCAN relaxation of the stack in our DFT code, 10 runs (380 atoms): 164 to 353 s each on 16 vCPUs (AMD EPYC, Intel Xeon)."]}